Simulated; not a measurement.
{"formula": "Li7Ge2", "space_group": "Cmmm", "property": "surface energy and work function", "of": {"face": "(0 1 0)", "termination": "Ge, with Li at 0.10 Å beneath it as cut"}, "method": {"name": "r²SCAN on a slab", "program": "dft", "known_error": "In our r²SCAN tests, work functions were 0.2 eV too low on average and up to 0.7 (37 faces of 16 crystals), and five elements' mean surface energies within 21% of measurement; compounds' are untested."}, "notes": ["The surface stress is rough: in our test on one face of a metal, it went from 0.8 to 1.9 N/m with the mesh and the thickness.", "The cut breaks 19.5 Li–Ge (2.69 to 2.97 Å) and 19.5 Li–Li (2.65 to 2.97 Å) bonds per nm², for the two new faces together.", "The slab is bare and stoichiometric. A learned potential (PET-OMat) chose its cut and starting positions, from which r²SCAN relaxed it. A reconstruction may have been missed, and no other thickness was tried.", "The remaining notes are on the crystal's structure and ground state.", "A real form can lie above another if it is made at high pressure or temperature. DFT can also misrank two forms, as r²SCAN puts rutile above anatase, and hcp Co above bcc."], "caution": "The crystal's structure or ground state is in some doubt; see the notes after the results.", "structure": {"cell": {"a": 9.16, "b": 13.179, "c": 4.477}, "sites": [["Li", "2a", 0, 0, 0], ["Li", "2c", 0.5, 0, 0.5], ["Li", "4g", 0.3399, 0, 0], ["Li", "4j", 0, 0.1722, 0.5], ["Li", "8p", 0.1831, 0.161, 0], ["Li", "8q", 0.1574, 0.3423, 0.5], ["Ge", "4h", 0.154, 0, 0.5], ["Ge", "4i", 0, 0.3204, 0]], "relaxed_in": "r²SCAN", "starting_structure": "a calculated one from the Materials Project", "slab": {"atoms": 36, "thickness_A": 13.2, "surface_cell": {"a": 4.48, "b": 9.16, "gamma": 90.0}}}, "values": {"surface_energy_J_per_m2": 0.76, "work_function_eV": 3.21, "tensile_surface_stress_averaged_over_directions_N_per_m": -0.1, "outer_atoms_move_out_from_slab_middle_A": {"Ge": -0.1}}, "ground_state": {"method": "r²SCAN", "program": "dft", "energy_above_hull_meV_per_atom": 19, "magnetic_order": "none"}, "notes_on_the_results": {"notes": ["The remaining notes are on the crystal's structure and ground state.", "Another structure of this formula, one built by analogy with a form of Li₇Pb₂, in space group P-3m1, lies 9 meV per atom below the crystal."]}, "run_times": {"this_property": ["The learned potential PET-OMat, first guess at the structure, which DFT may not use (18 atoms): 11 s on 4 vCPUs (AMD EPYC).", "The learned potential PET-OMat, screening and relaxations of candidate slabs, 4 runs: from 2.4 min (at most 112 atoms, 1 face) to 8.7 min (at most 112 atoms, 13 faces) on 16 vCPUs (AMD EPYC), summing to 18 min.", "r²SCAN relaxation in a fixed cell, 5 runs (cell with vacuum): from 26 s (54 atoms, 27 k-points, 4 steps) to 84 s (72 atoms, 25 k-points, 9 steps) on 16 vCPUs, summing to 3.8 min.", "r²SCAN single point, 9 runs: from 12 s (18 atoms, 819 k-points) to 52 s (72 atoms, 49 k-points, cell with vacuum) on 16 vCPUs, summing to 4.8 min.", "Together these used 7.2 vCPU-hours.", "These runs were for 5 cuts of its faces together."]}}